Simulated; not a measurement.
{"formula": "SrSnS3", "space_group": "Pnma", "property": "point defect", "of": {"defect": "S vacancy", "site": ["S", "4c", 0.3472, 0.25, 0.5047]}, "method": {"name": "HSE06 supercell at one k-point, with the atoms held where r²SCAN left them after a search in PBEsol, and corrected for its size", "program": "VASP 6.6.1, with our DFT code for the band gap and the permittivities, and pydefect 0.10.1 for the correction", "known_error": "Seven anion vacancies' levels were 0.5 eV from measured ones on average."}, "notes": ["Charges from +2 to 0 were calculated, in a supercell of 80 atoms whose images lie 11.4 Å apart. There, at one mean-value k-point, away from Γ, VASP relaxed nine defect structures with PBEsol, and then, with r²SCAN, the best at each charge that the defect held. A relaxation stops, often at its first step in the second functional, once it is predicted to gain under 4 meV more in the first or 8 meV in the second, and that gain is counted. One that runs out of steps may have up to 50 meV left. The size correction (after Kumagai and Oba) uses a static permittivity of 14 to 20 by axis. Of three sites it is on the one that is lowest at a charge of +2, by 0.07 and 0.53 eV in PBEsol. Its other charges were started only there, and on another site its levels may differ.", "VASP then ran HSE06 on four of the defect's structures and on the perfect cell, with the atoms held. Those are the states that were stable in r²SCAN or might become so, and the hybrid hasn't tested any other charge. The valence-band top is the perfect cell's highest level, moved by r²SCAN's step from its k-point to the true top, and the gap of 1.6 eV is HSE06's by our DFT code. These values leave out spin–orbit coupling, which hardly changes the ground state's gap.", "The remaining notes are on the crystal's structure and ground state.", "The gap in r²SCAN is typically 20 to 30% too narrow, by our tests."], "caution": "Some of these results are doubtful; see the notes after them.", "structure": {"cell": {"a": 8.336, "b": 3.888, "c": 14.179}, "sites": [["Sr", "4c", 0.0754, 0.25, 0.1769], ["Sn", "4c", 0.3278, 0.25, 0.9422], ["S", "4c", 0.2039, 0.25, 0.785], ["S", "4c", 0.3472, 0.25, 0.5047], ["S", "4c", 0.4737, 0.25, 0.1043]], "relaxed_in": "r²SCAN", "starting_structure": "a calculated one from the Materials Project"}, "values": {"host_band_gap_eV": 1.61, "stable_charges": null, "transition_levels": [{"charges": "+2/0", "above_valence_band_eV": null, "below_conduction_band_eV": null}]}, "ground_state": {"method": "r²SCAN", "program": "our DFT code", "energy_above_hull_meV_per_atom": 4, "magnetic_order": "none"}, "notes_on_the_results": {"notes": ["As the Fermi level rises through the gap, the defect's charge seems to go from +2 to 0. (+2/0) isn't settled: at a charge of +1, the study in r²SCAN, with self-interaction taken out, traps its electron, and the hybrid binds it less than that study does, and by under 0.6 eV if at all, on a structure from that study. Whatever that state's energy, the charges +2 and 0 cross 1.25 eV above the valence-band top and 0.36 eV below the conduction-band bottom. The charge of 0 may not be stable at all, since the state at a charge of +1 may lie lower. No negative state was found to be stable in the gap.", "Counting from the valence-band top, the study from r²SCAN's energies, in the same gap, has (+2/+1) at 1.12 eV; (+1/0) at 1.31 eV. That study's energy at a charge of +1 isn't plain r²SCAN's, whose self-interaction tends to spread a carrier. The trapped electron's energy is taken from its orbital, as calculated in the same structure without that carrier. Not all of that study's levels are settled.", "At a charge of +2, its 2 nearest Sn (at first 2.59 Å away) move about 0.4 Å outwards. At a charge of 0, its 2 nearest Sn (at first 2.59 Å away) move by up to 0.4 Å outwards and 0.3 Å inwards.", "With self-interaction taken out, the study in r²SCAN traps an electron 0.49 eV from the conduction-band bottom, at a charge of +1. Methods can differ by half an eV or more on such a carrier, even on one structure.", "No run was made at a negative charge, since the search stops where PBEsol shows no level of the defect's own for more electrons, so such a state isn't ruled out.", "These further numbers aren't settled. A state at a charge of +1 isn't counted, since a carrier is bound less than in r²SCAN with its self-interaction taken out. If it is counted, then by HSE06's own states, at +2, +1 and 0, the metastable (+2/+1) lies 0.27 eV below the conduction-band bottom."]}, "run_times": {"this_property": ["Our DFT code, r²SCAN single point (20 atoms, 24 k-points): 17 s on 4 vCPUs (AMD EPYC).", "Our DFT code, HSE06 single point with band energies (20 atoms, 32 k-points, bands at 4 k-points): 2.6 min on 32 vCPUs (AMD EPYC).", "Our DFT code, r²SCAN single point with band energies (20 atoms, 42 k-points, bands at 4 k-points): 23 s on 4 vCPUs (AMD EPYC).", "Our DFT code, r²SCAN DFPT Γ-point phonons, permittivity and Born charges with their ground state (20 atoms, 60 k-points, further k-points of its own for the field's response): 1.7 min on 16 vCPUs (AMD EPYC).", "pydefect, finite-size charge corrections, 14 runs: 2 to 4 s each on 4 vCPUs, summing to 37 s.", "Its runs, timed or not, include those on the perfect crystal, and the semilocal search for the defect's structures."]}}